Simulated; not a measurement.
{"formula": "BaGaF5", "space_group": "C2/c", "property": "Bader charges", "method": {"name": "r²SCAN, with Bader's analysis of the density", "program": "our DFT code", "known_error": "In our tests on over 100 crystals, our DFT code's and VASP's mean charges of an element differed by 0.01 e in the median, and by about 0.3 e at most, in perchlorates, where our DFT code's match a calculation with all the electrons."}, "notes": ["A Bader charge is not an oxidation state: in a salt it's usually smaller, and in an alloy it also counts how the atoms share the space.", "Our own script averages the atoms' charges, and gives any maximum of the density on a bond between two like atoms of a non-metal or metalloid to those atoms.", "The remaining notes are on the crystal's structure and ground state.", "The gap of a halide in r²SCAN is typically 25 to 35% too narrow, by our tests."], "caution": "The crystal's structure or ground state is in some doubt; see the notes after the results.", "structure": {"cell": {"a": 9.609, "b": 6.999, "c": 7.968, "beta": 114.62}, "sites": [["Ba", "4e", 0, 0.4522, 0.25], ["Ga", "4a", 0, 0, 0], ["F", "4e", 0, 0.0543, 0.25], ["F", "8f", 0.0187, 0.2666, 0.9753], ["F", "8f", 0.2084, 0.0256, 0.6073]], "relaxed_in": "r²SCAN", "starting_structure": "a guess, made by putting other elements into a structure that a learned potential had relaxed, and scaling its cell"}, "values": {"mean_charges_e": {"Ba": 1.76, "Ga": 2.21, "F": -0.79}, "mean_basin_volumes_Å3": {"Ba": 25.1, "Ga": 6.7, "F": 16.6}}, "ground_state": {"method": "r²SCAN", "program": "our DFT code", "energy_above_hull_meV_per_atom": 82, "magnetic_order": "none"}, "notes_on_the_results": {"notes": ["The basins leave out 6% of the cell, where the density is under 0.001 electrons per bohr³.", "The remaining notes are on the crystal's structure and ground state.", "Started from a learned potential's guess instead, DFT relaxes the crystal into another form, with space group C2/c and 14.34 Å³ per atom, which is 4 meV per atom lower.", "The crystal lies 82 meV per atom above another structure of this formula, a measured one (COD 1529817) in space group P2_12_12_1."]}, "run_times": {"this_property": ["Our DFT code, r²SCAN single point with Bader charges (14 atoms, 189 k-points): 11 s on 16 vCPUs (Intel Xeon)."]}}